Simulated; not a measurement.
{"reaction": "Hf(NMe2)3(OCH2CF3) → Hf(NMe2)3 + OCH2CF3", "what": "Loss of OCH2CF3 from tris(dimethylamido)(2,2,2-trifluoroethoxo)hafnium as a radical, in the gas", "ligands": {"NMe2": "dimethylamido", "OCH2CF3": "2,2,2-trifluoroethoxo"}, "about": "Each species is calculated as one uncharged molecule in vacuum, in its lowest form found, whatever its form in a real solid, liquid or vapour. Molecules are chosen to fill series, and some have never been made.", "series": ["Loss of OCH2CF3 from M(NMe2)3(OCH2CF3) as a radical, in the gas", "Loss of X from Hf(NMe2)3X as a radical, in the gas"], "method": {"program": "The DFT code, in Gaussian basis sets, with all electrons and scalar relativity (X2C).", "structures": "Shapes, conformers and spins were searched with the learned potential OrbMol-v2. The lowest few of each spin were then relaxed in PBE0-D3(BJ), which also gave the harmonic vibrations. That used x2c-TZVPPall on C and H, and the energies' basis on other atoms.", "energies": "Single points on those structures, each with a search for lower electronic states, in x2c-TZVPPall (quadruple zeta from K on) with added diffuse functions, and with no counterpoise correction. Open shells are unrestricted, and so is a singlet where that lowers it. Each species has the spin that is lowest in ωB97M-V, which is the main method. ωB97M(2) is a double hybrid. Its second-order term can fail badly for a partly filled d shell, above all in the first row.", "CCSD(T)": "On restricted Hartree–Fock orbitals, in x2c-TZVPPall, plus MP2's change on going to x2c-QZVPPall with added diffuse functions. Hf to Hg instead have cc-pwCVTZ-PP and cc-pwCVQZ-PP, with core potentials. The valence is correlated, with any shells just under it, and the rest is frozen. It isn't extrapolated to a complete basis.", "thermal_terms": "An ideal gas at 1 bar, of rigid rotors with PBE0-D3(BJ)'s unscaled harmonic vibrations. The entropy of modes under about 100 cm⁻¹ is damped by Grimme's formula. Only one conformer counts, so entropies and free energies of floppy molecules are rough. All the methods share these terms, and the spin–orbit shift.", "charges_and_bond_orders": "Intrinsic charges and spin populations come from the DFT code's own form of intrinsic atomic orbitals, and bond orders are Wiberg–Mayer indices in similar orbitals.", "spin_orbit_coupling": "Its shift is that of self-consistent two-component PBE0, in a triple-zeta basis with spin–orbit core potentials on heavy atoms. A light degenerate radical has its first-order lowering instead, and a free F, Cl or Br atom has its hydride's shift plus that lowering (an atom's from the DFT code's built-in PBE atom)."}, "check_against_measurements": "This reaction counts as unchecked, as the check had too few cases like it. On 30 measured transition metals' bond enthalpies (nearly all to F, Cl or methyl, and none of them to Zr or Hf), ωB97M-V is off by a mean of 18 kJ/mol (4.8%), and passes the marks that were set beforehand.", "check_of_the_search": "Of 139 random reactions that were searched again, with 2.5 times the effort and other random starts, 0 of 263 species and 2 of 32 saddles came out over 4 kJ/mol lower. The largest fall in a barrier was 41 kJ/mol (13%). The reaction enthalpies moved by a mean of 0.1 kJ/mol (0.04%). That leaves out 1 whose repeat hadn't ended.", "products_less_reactants": {"enthalpy_at_298_K_kJ_per_mol": {"ωB97M-V": 526.2, "PBE0-D3(BJ)": 499.6, "r²SCAN-D4": 497.8, "ωB97M(2)": 528.7, "CCSD(T)": 535.3}, "agreement": "The 5 values agree on its sign. They span 37 kJ/mol, or 7% of ωB97M-V's.", "its_parts_kJ_per_mol": {"ωB97M-V electronic energy": 538.3, "spin–orbit shift": -0.2, "PBE0-D3(BJ) zero-point energy": -11.3, "heating to 298 K": -0.7}, "PBE0-D3(BJ)_entropy_at_298_K_J_per_mol_K": 187, "ωB97M-V_Gibbs_energy_at_1_bar_kJ_per_mol": {"298 K": 470, "500 K": 429, "700 K": 387}, "D3(BJ)_dispersion's_part_of_PBE0's_value_kJ_per_mol": 16.2}, "the_broken_bond_in_PBE0-D3(BJ)": {"ligand": "OCH2CF3", "distances_Å": {"Hf–O": 1.96}, "bond_order": 0.85, "relaxed_force_constant_N_per_m": 305, "ligand's_intrinsic_charge_e": -0.46, "ligand's_Bader_charge_e": -0.73, "electronic_energy_to_part_the_unrelaxed_fragments_kJ_per_mol": 530, "their_relaxation_afterwards_kJ_per_mol": {"the rest": -14, "the ligand": -4}}, "ceilings_on_the_rate": {"method": "A rough ceiling, as no path was searched: the equilibrium constant, times the rate at which the two products would rejoin if every collision of hard spheres 5 Å across did so, and at most kT/h. A barrier to rejoining, a change of spin or the need to line up makes the real rate lower, perhaps by powers of ten. It's the forward rate alone, in the high-pressure limit, so a small molecule at a reactor's pressure can be far slower, and a surface far faster. The rates aren't checked against measurements, and an error of 10 kJ/mol changes one 8-fold at 300 °C. The methods share their entropies, whose error can be tenfold too, and isn't in the spread.", "200 °C": {"log10_of_the_rate_per_s": {"ωB97M-V": -38.3, "PBE0-D3(BJ)": -35.4, "r²SCAN-D4": -35.2, "ωB97M(2)": -38.6, "CCSD(T)": -39.3}, "spread_across_methods_in_powers_of_ten": 4.1, "in_ωB97M-V": {"set_by": "the products' parting", "ΔH_kJ_per_mol": 525, "log10_of_the_prefactor_of_exp(−ΔH/RT)_per_s": 19.6}}, "300 °C": {"log10_of_the_rate_per_s": {"ωB97M-V": -28.1, "PBE0-D3(BJ)": -25.7, "r²SCAN-D4": -25.5, "ωB97M(2)": -28.3, "CCSD(T)": -28.9}, "spread_across_methods_in_powers_of_ten": 3.4, "in_ωB97M-V": {"set_by": "the products' parting", "ΔH_kJ_per_mol": 523, "log10_of_the_prefactor_of_exp(−ΔH/RT)_per_s": 19.6}}, "400 °C": {"log10_of_the_rate_per_s": {"ωB97M-V": -20.9, "PBE0-D3(BJ)": -18.9, "r²SCAN-D4": -18.7, "ωB97M(2)": -21.1, "CCSD(T)": -21.6}, "spread_across_methods_in_powers_of_ten": 2.9, "in_ωB97M-V": {"set_by": "the products' parting", "ΔH_kJ_per_mol": 522, "log10_of_the_prefactor_of_exp(−ΔH/RT)_per_s": 19.6}}}, "species": [{"species": "Hf(NMe2)3(OCH2CF3)", "name": "tris(dimethylamido)(2,2,2-trifluoroethoxo)hafnium", "formula": "C8H20F3HfN3O", "spin": "singlet", "starts_relaxed": {"by the learned potential": 40, "by DFT, until clearly higher": 2}, "in_PBE0-D3(BJ)": {"bonds_to_the_centre": [{"ligand": "NMe2", "count": 3, "distances_Å": {"Hf–N": 2.02}, "bond_order": 0.98, "relaxed_force_constant_N_per_m": 317, "ligand's_intrinsic_charge_e": -0.32}, {"ligand": "OCH2CF3", "count": 1, "distances_Å": {"Hf–O": 1.96}, "bond_order": 0.85, "relaxed_force_constant_N_per_m": 305, "ligand's_intrinsic_charge_e": -0.46}], "angles_degrees": {"N–Hf–N": [107, 108], "N–Hf–O": [110, 111, 113]}, "centre's_charge_e": {"intrinsic": 1.41, "Bader": 2.5}, "dipole_moment_D": 1.82, "highest_filled_level_eV": -6.1, "orbital_gap_eV": 5.77, "zero_point_energy_kJ_per_mol": 764.0, "entropy_at_298_K_J_per_mol_K": 669, "strongest_harmonic_infrared_bands_[cm⁻¹,km/mol]": [[988, 363], [1188, 398], [1244, 436], [1314, 269], [2970, 599]], "atoms_Å": "Hf 0.000 0.000 0.000; C 2.056 -1.944 -1.404; N 0.915 -1.069 -1.450; C 0.411 -0.888 -2.792; H 2.887 -1.560 -2.013; H 2.412 -2.055 -0.379; H 1.812 -2.947 -1.785; H -0.448 -0.206 -2.803; H 0.072 -1.837 -3.231; H 1.169 -0.460 -3.462; C 0.595 -1.112 2.892; N 0.994 -0.377 1.720; C 2.305 0.213 1.859; H 0.573 -0.472 3.787; H 1.286 -1.940 3.104; H -0.402 -1.536 2.756; H 3.080 -0.550 2.017; H 2.585 0.773 0.959; H 2.354 0.913 2.705; C -2.822 0.049 0.992; N -1.886 -0.713 0.201; C -2.492 -1.879 -0.390; H -2.346 0.939 1.418; H -3.219 -0.538 1.832; H -3.680 0.394 0.397; H -1.764 -2.425 -0.992; H -3.339 -1.614 -1.040; H -2.876 -2.567 0.376; F 1.252 2.442 -2.857; C 1.523 3.128 -1.739; F 2.592 2.548 -1.174; F 1.881 4.367 -2.101; C 0.338 3.171 -0.794; O -0.032 1.921 -0.388; H -0.470 3.683 -1.330; H 0.636 3.806 0.049"}}, {"species": "Hf(NMe2)3", "name": "tris(dimethylamido)hafnium", "formula": "C6H18HfN3", "spin": "doublet", "⟨S²⟩_in_ωB97M-V": 0.752, "starts_relaxed": {"by the learned potential": 32, "by DFT, until clearly higher": 1}, "in_PBE0-D3(BJ)": {"bonds_to_the_centre": [{"ligand": "NMe2", "count": 3, "distances_Å": {"Hf–N": 2.024}, "bond_order": 1.01, "relaxed_force_constant_N_per_m": 302, "ligand's_intrinsic_charge_e": -0.33}], "angles_degrees": {"N–Hf–N": [120]}, "centre's_charge_e": {"intrinsic": 0.98, "Bader": 1.86}, "centre's_intrinsic_spin_population": 1.04, "dipole_moment_D": 0.32, "highest_filled_level_eV": -4.0, "orbital_gap_eV": 3.04, "zero_point_energy_kJ_per_mol": 639.5, "entropy_at_298_K_J_per_mol_K": 534, "strongest_harmonic_infrared_bands_[cm⁻¹,km/mol]": [[984, 354], [1293, 151], [2971, 678], [3010, 225], [3069, 131]], "atoms_Å": "Hf 0.000 0.000 0.000; C 2.575 1.302 -0.858; N 1.780 0.101 -0.957; C 2.414 -0.897 -1.779; H 2.723 1.781 -1.837; H 3.569 1.097 -0.437; H 2.100 2.036 -0.198; H 3.382 -1.215 -1.366; H 2.600 -0.523 -2.796; H 1.783 -1.784 -1.875; C -2.120 1.656 1.350; N -0.992 1.705 0.450; C -0.739 3.041 -0.024; H -1.969 2.306 2.224; H -3.052 1.972 0.860; H -2.275 0.643 1.735; H 0.094 3.054 -0.732; H -1.612 3.456 -0.546; H -0.493 3.728 0.798; C -0.179 -3.003 0.102; N -0.945 -1.782 0.170; C -2.350 -2.036 0.350; H 0.892 -2.793 0.006; H -0.301 -3.609 1.011; H -0.474 -3.627 -0.754; H -2.553 -2.567 1.292; H -2.920 -1.104 0.363; H -2.756 -2.652 -0.465"}}, {"species": "OCH2CF3", "name": "2,2,2-trifluoroethoxyl radical", "formula": "C2H2F3O", "smiles": "[O]CC(F)(F)F", "spin": "doublet", "⟨S²⟩_in_ωB97M-V": 0.754}], "run_times": ["search over shapes, conformers and spins, with the learned potential OrbMol-v2, 3 runs (8 to 36 atoms): 25 to 611 s each on 4 vCPUs (AMD EPYC, Intel Xeon).", "PBE0-D3(BJ) relaxations and vibrations, in the DFT code, 2 runs (28 to 36 atoms): 367 to 1,304 s each on 16 vCPUs (AMD EPYC).", "single points in four functionals, with PBE0's charges and bond orders, in the DFT code, 2 runs (28 to 36 atoms): 234 to 336 s each on 16 vCPUs (AMD EPYC).", "PBE0-D3(BJ) relaxations and vibrations, in the DFT code (8 atoms): 200 s on 4 vCPUs (AMD EPYC).", "single points in four functionals, with PBE0's charges and bond orders, in the DFT code (8 atoms): 88 s on 4 vCPUs (AMD EPYC).", "PBE0 single points without and with spin–orbit coupling, in the DFT code (36 atoms): 50 s on 16 vCPUs (AMD EPYC).", "CCSD(T) in a triple-zeta basis, and MP2 in a quadruple-zeta one, in the DFT code (36 atoms): 149 s on one H200.", "PBE0 single points without and with spin–orbit coupling, in the DFT code (28 atoms): 122 s on 8 vCPUs (AMD EPYC).", "CCSD(T) in a triple-zeta basis, and MP2 in a quadruple-zeta one, in the DFT code (28 atoms): 174 s on one H100.", "PBE0 single points without and with spin–orbit coupling, in the DFT code (8 atoms): 41 s on 4 vCPUs (AMD EPYC).", "CCSD(T) in a triple-zeta basis, and MP2 in a quadruple-zeta one, in the DFT code (8 atoms): 290 s on 8 vCPUs (AMD EPYC).", "PBE0-D3(BJ) single points of the two unrelaxed fragments, in the DFT code (28 atoms): 39 s on 16 vCPUs (AMD EPYC)."]}